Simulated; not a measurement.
{"formula": "Mg3Sb2", "space_group": "P-3m1", "property": "relaxed structure and formation energy", "method": {"name": "r²SCAN+rVV10", "program": "dft", "known_error": "On compounds with a large volume per atom in our tests, it missed measured formation enthalpies by 0.06 eV per atom and volumes by 1.7% on average. Its competing phases and elements may have used any of our builds. Put on one zero, their energies agreed within 0.13 meV per atom in nine of ten, but about one magnetic run in fifty ended in another state."}, "notes": ["A learned potential took the relaxation's first steps, and DFT finished it. No distortion of lower symmetry was looked for, except any that an order of spins or orbitals brings, so the crystal may be unstable against one.", "The values with spin–orbit coupling rest on a further run, with no atom moved. All the others leave it out.", "The hull is built from a list of measured and predicted phases of these elements, in the same method. Most of those were relaxed by a learned potential and then loosely by DFT, which in a few left the potential's cell as it was.", "A label such as Mg1 counts that element's sites, in the structure's order.", "The formation energy is relative to hcp Mg and rhombohedral Sb.", "A real form can lie above another if it is made at high pressure or temperature. DFT can also misrank two forms, as r²SCAN puts rutile above anatase, and hcp Co above bcc.", "Without spin–orbit coupling, a narrow gap in r²SCAN+rVV10 of a compound of Sb, Te, Hg or Tl can be too wide as well as too narrow.", "With spin–orbit coupling a gap in r²SCAN+rVV10 is usually too narrow, so it needn't be nearer the real one than the gap without."], "caution": "Some of these results are doubtful; see the notes after them.", "structure": {"cell": {"a": 4.554, "c": 7.216}, "sites": [["Mg", "1a", 0, 0, 0], ["Mg", "2d", "1/3", "2/3", 0.3666], ["Sb", "2d", "1/3", "2/3", 0.7721]], "relaxed_in": "r²SCAN+rVV10", "before_relaxation": {"source": "a measured one from the Crystallography Open Database", "space_group": "P-3m1", "cell": {"a": 4.573, "c": 7.229}, "sites": [["Mg", "1a", 0, 0, 0], ["Mg", "2d", "1/3", "2/3", 0.37], ["Sb", "2d", "1/3", "2/3", 0.765]]}}, "values": {"formation_energy_eV_per_atom": -0.486, "energy_above_hull_meV_per_atom": 7, "cohesive_energy_eV_per_atom": 2.69, "band_gap_eV": 0.56, "gap_is_direct": false, "least_direct_gap_eV": 1.76, "density_g_per_cm3": 4.05, "volume_Å3_per_atom": 25.92, "magnetic_order": "none", "formation_energy_with_spin_orbit_eV_per_atom": -0.485, "band_gap_with_spin_orbit_eV": 0.44, "least_direct_gap_with_spin_orbit_eV": 1.68, "dimensions_of_bonding": 3, "is_polar": false, "nearest_neighbours_Å": {"Mg–Sb": 2.81}, "neighbours": {"Mg1": "6 Sb at 3.10 Å [octahedron, angles 86 to 94°]", "Mg2": "4 Sb (3 at 2.81 and 1 at 2.93 Å) and 3 Mg at 3.26 Å", "Sb": "7 Mg (3 at 2.81, 1 at 2.93 and 3 at 3.10 Å)"}, "lowest_mixture_of_other_formulas": [{"formula": "Mg5Sb3", "space_group": "Pnma", "share_of_atoms": 0.8, "formation_energy_eV_per_atom": -0.4, "structure_is_by_analogy": true}, {"formula": "MgSb", "space_group": "Pbca", "share_of_atoms": 0.2, "formation_energy_eV_per_atom": -0.366, "structure_is_by_analogy": true}], "energy_above_that_mixture_meV_per_atom": -93}, "measured": ["Measured at an unlisted temperature: a = 4.573 Å and c = 7.229 Å (Zeitschrift für Physikalische Chemie, Abteilung B: Chemie der Elementarprozesse, Aufbau der Materie 21, 138, 1933; COD 1539534). Cells that old were often given in kX units, and so may be 0.2% too short. The relaxed volume is 1.0% smaller. In the measured cell, the relaxed fractional coordinates put every atom within 0.06 Å of its measured place.", "The measured topological class is trivial, by angle-resolved photoemission (quoted by Yang et al., Advanced Materials, 2025).", "The measured hole mass is 0.16 mₑ, along c, by angle-resolved photoemission, on a single crystal (Li et al., Nature Communications, 2021).", "The measured hole mass is 0.9 mₑ, in the basal plane, by angle-resolved photoemission, on a single crystal (Li et al., Nature Communications, 2021).", "The measured bulk modulus is 38 GPa, by high-pressure x-ray diffraction, on a powder (Peng, thesis, 2021).", "The measured isotropic shear modulus is 15.7 GPa (quoted by Agne et al., Materials Today Physics, 2018).", "The measured longitudinal speed of sound is 3.79 km/s (quoted by Xin et al., arXiv:2003.13313, 2020).", "The measured transverse speed of sound is 1.98 km/s (quoted by Xin et al., arXiv:2003.13313, 2020).", "The measured Debye temperature is 241 K, from the low-temperature heat capacity, on a single crystal (Xin et al., arXiv:2003.13313, 2020).", "The measured linear thermal expansion is 22.3 × 10⁻⁶/K, from 300 to 773 K (quoted by Sun et al., 2023). Expansion usually quickens as a crystal warms, so a value that takes in higher temperatures tends to lie above the one at 300 K.", "Measured: band gap 0.82 eV (hexagonal).", "Measured: band gap 0.82 eV (α, 298 K).", "Measured: density 3.99 g/cm³.", "Measured: density 4.09 g/cm³.", "Measured: formation enthalpy -71.74 kcal/mol (α, 298 K).", "Measured: formation enthalpy -240 kJ/mol, or -0.49 eV/atom (298 K, thermochemical tables).", "Measured: formation enthalpy -71.74 kcal/mol, or -0.6222 eV/atom (α, 298 K).", "Measured: volume 26.18 Å³/atom (diffraction)."], "notes_on_the_results": {"notes": ["With a gap as narrow as this crystal's, r²SCAN+rVV10 can put the wrong valley lowest, as it does in Ge.", "The crystal lies 7 meV per atom above another structure of this formula, one from the Materials Project in space group Ia-3. That structure has a formation energy of −0.492 eV per atom and 29.2 Å³ per atom, and is listed with 40 atoms in its primitive cell. On its own mesh of k-points, that structure's gap is 1.6 eV in r²SCAN+rVV10.", "The relaxed crystal is itself among the listed phases, one from the Materials Project, and the Materials Project or the COD lists a sample in its space group.", "This formula's usual form at room temperature is the crystal's own structure, though that isn't the lowest in this calculation.", "No moments survive from a start with parallel spins.", "The band gap is indirect, from Γ to K. The least direct gap lies at M."]}, "run_times": {"relaxation_and_ground_state": ["r²SCAN+rVV10 single point, 3 runs (5 atoms): from 4 s (320 k-points) to 5 s (100 k-points, spin-polarised) on 4 vCPUs (AMD EPYC), summing to 13 s.", "r²SCAN+rVV10 relaxation (5 atoms, 196 k-points, 5 steps): 6 s on 4 vCPUs (AMD EPYC).", "r²SCAN+rVV10 single point with band energies, 3 runs (5 atoms, 240 k-points): from 4 s (bands at 12 k-points) to 7 s (bands at 118 k-points) on 4 vCPUs (AMD EPYC), summing to 16 s.", "r²SCAN+rVV10+SOC single point with band energies (5 atoms, 144 k-points, bands at 10 k-points): 7 s on 4 vCPUs (AMD EPYC).", "r²SCAN+rVV10+SOC single point with band energies (5 atoms, 144 k-points, with a search for the band edges over many further k-points): 4 s on 16 vCPUs (AMD EPYC).", "Together these used 3.9 vCPU-minutes."]}}